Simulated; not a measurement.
{"material": "amorphous Sc₀.₇Zr₀.₃O₁N₀.₄₃ on Ge", "family": "amorphous insulators on silicon, germanium and other cubic channels", "design": {"channel": "Ge", "host": "Sc", "guest": "Zr", "share": 0.3, "nitrogen": 0.3}, "what": "one periodic stack of amorphous Sc₀.₇Zr₀.₃O₁N₀.₄₃ and Ge(001), with two interfaces", "formula": "Sc37Zr16Ge88N27O63", "method": "A stack is periodic, with two abrupt interfaces on Ge(001), and has no native oxide, interlayer, hydrogen or fixed charge. The insulator has just enough extra anions to take the electrons of the faces' cut bonds. The insulator was melted and quenched between the faces by the learned potential PET-MAD, with every mass set to 25 u, under restraints that keep the channel whole, its back bonds free of anions, the anions apart and the film unpolarised. Then r²SCAN relaxed it for up to about eight steps at one k-point, with the channel's inner planes held, and lined up the two sides by the potentials at their atoms. The insulator's edges are medians over 6 cells of the glass alone, which PET-MAD quenched and r²SCAN relaxed. They are from PBE0 with 1/ε∞ of exact exchange, in one snapshot of PET-MAD's zero-point and 300 K vibrations. The channel's edges are HSE06's at r²SCAN's lattice, with the valence edge raised as spin–orbit coupling raises r²SCAN's. The code is our DFT code, but for the channel's lattice and spin–orbit shift and the glass's ε∞, which are VASP's.", "check_against_measurements": {"summary": "This method failed its check, against internal photoemission from one group on 12 channels and photoemission from seven groups on silicon. Between channels, a change in the insulator's conduction edge over the channel's valence edge was 0.68 eV off (root mean square), where 0.5 was allowed and predicting no change gives 0.70. A change of insulator was 0.69 eV off for electrons, against 0.64, and 0.87 for holes, against 0.92. Without silica, both were about twice as far off as predicting no change. Against internal photoemission, the conduction edges of insulators other than silica lay 0.5 eV too low on silicon, on average, and 0.5 eV too high on germanium. Barriers for holes were 0.7 eV too high on average, and Al₂O₃'s and HfO₂'s on silicon 0.9 to 2.3 eV too high. Nine of the alloy channels weren't compared, SiGe among them. The channel's gap, which the barrier for electrons subtracts, is unchecked, as are the density, the permittivity and the bonds.", "properties": {}}, "caveats": ["The potential feels no long-range field, and it sets where the ions near the interface end up, and so the interface's dipole. Melting eight pairs again in r²SCAN moved their mean barriers by up to 0.7 eV, and the standard errors leave that out.", "A stack has a gap if r²SCAN gives it over 0.3 eV at its one k-point. The others are averaged in, and the mean is unsound if they are the majority.", "By our own rule, a cell is partly crystallised if its cations' strongest Bragg peak is over half a perfect crystal's. Glassy ones have 0.15 to 0.4 of it, and some lie between.", "The hybrid's gaps of these glasses can miss those of real films by about 2 eV either way. Silica's is 9.9 eV against a measured 8.9 (Afanas'ev and Stesmans, 2000)."], "this_stack": {"electron_barrier_ev": 1.899, "hole_barrier_ev": 1.367, "r2scan_gap_at_one_k_point_ev": 0.067}, "mean_of_all_stacks": {"electron_barrier_ev": 1.889, "hole_barrier_ev": 1.379, "percent_with_a_gap": 50.0}, "partly_crystallised": false, "strongest_bragg_peak_of_the_cations": 0.424, "mean_atom_of_the_channel_faces": {"bonds_to_insulator_anions": 1.875, "bonds_to_insulator_cations": 0.125, "bonds_along_the_face": 0.125, "share_with_under_four_bonds": 0.0}, "largest_force_left_ev_angstrom": 0.151, "quench_ps": 13.8, "structure_from_learned_potential": {"lattice_angstrom": [[11.361, 0.0, 0.0], [0.0, 11.361, 0.0], [0.0, 0.0, 31.223]], "sites_fractional": [["Ge", 0.9796, 0.0056, 0.4575], ["Ge", 0.2776, 0.2781, 0.4565], ["Ge", 0.9877, 0.4756, 0.4415], ["Ge", 0.2568, 0.7743, 0.4602], ["Ge", 0.4502, 0.9714, 0.4689], ["Ge", 0.7771, 0.2616, 0.4546], ["Ge", 0.4861, 0.4849, 0.4505], ["Ge", 0.7589, 0.7932, 0.4635], ["Ge", 0.1418, 0.3755, 0.405], ["Ge", 0.3798, 0.1226, 0.4148], ["Ge", 0.1162, 0.8791, 0.4139], ["Ge", 0.3759, 0.6406, 0.4112], ["Ge", 0.6287, 0.368, 0.4102], ["Ge", 0.8788, 0.1292, 0.4055], ["Ge", 0.6089, 0.8776, 0.4141], ["Ge", 0.8645, 0.6364, 0.4143], ["Ge", 0.0051, 0.2522, 0.3623], ["Ge", 0.2476, 0.0009, 0.3674], ["Ge", 0.9991, 0.7519, 0.3663], ["Ge", 0.2585, 0.5119, 0.3634], ["Ge", 0.5011, 0.2457, 0.3654], ["Ge", 0.744, 0.0001, 0.3658], ["Ge", 0.5025, 0.7517, 0.364], ["Ge", 0.7476, 0.5014, 0.3659], ["Ge", 0.125, 0.125, 0.3184], ["Ge", 0.375, 0.375, 0.3184], ["Ge", 0.125, 0.625, 0.3184], ["Ge", 0.375, 0.875, 0.3184], ["Ge", 0.625, 0.125, 0.3184], ["Ge", 0.875, 0.375, 0.3184], ["Ge", 0.625, 0.625, 0.3184], ["Ge", 0.875, 0.875, 0.3184], ["Ge", 0.0, 0.0, 0.2729], ["Ge", 0.25, 0.25, 0.2729], ["Ge", 0.0, 0.5, 0.2729], ["Ge", 0.25, 0.75, 0.2729], ["Ge", 0.5, 0.0, 0.2729], ["Ge", 0.75, 0.25, 0.2729], ["Ge", 0.5, 0.5, 0.2729], ["Ge", 0.75, 0.75, 0.2729], ["Ge", 0.125, 0.375, 0.2274], ["Ge", 0.375, 0.125, 0.2274], ["Ge", 0.125, 0.875, 0.2274], ["Ge", 0.375, 0.625, 0.2274], ["Ge", 0.625, 0.375, 0.2274], ["Ge", 0.875, 0.125, 0.2274], ["Ge", 0.625, 0.875, 0.2274], ["Ge", 0.875, 0.625, 0.2274], ["Ge", 0.0, 0.25, 0.1819], ["Ge", 0.25, 0.0, 0.1819], ["Ge", 0.0, 0.75, 0.1819], ["Ge", 0.25, 0.5, 0.1819], ["Ge", 0.5, 0.25, 0.1819], ["Ge", 0.75, 0.0, 0.1819], ["Ge", 0.5, 0.75, 0.1819], ["Ge", 0.75, 0.5, 0.1819], ["Ge", 0.125, 0.125, 0.1364], ["Ge", 0.375, 0.375, 0.1364], ["Ge", 0.125, 0.625, 0.1364], ["Ge", 0.375, 0.875, 0.1364], ["Ge", 0.625, 0.125, 0.1364], ["Ge", 0.875, 0.375, 0.1364], ["Ge", 0.625, 0.625, 0.1364], ["Ge", 0.875, 0.875, 0.1364], ["Ge", 0.002, 0.9942, 0.089], ["Ge", 0.2553, 0.2507, 0.0898], ["Ge", 0.0035, 0.4965, 0.0897], ["Ge", 0.2539, 0.7479, 0.0891], ["Ge", 0.4994, 0.9964, 0.0907], ["Ge", 0.7579, 0.2465, 0.091], ["Ge", 0.5001, 0.4964, 0.0893], ["Ge", 0.7549, 0.75, 0.0892], ["Ge", 0.1347, 0.3775, 0.0432], ["Ge", 0.3792, 0.1225, 0.0448], ["Ge", 0.1305, 0.8707, 0.0432], ["Ge", 0.376, 0.6202, 0.0417], ["Ge", 0.6265, 0.3633, 0.0463], ["Ge", 0.8803, 0.1231, 0.0428], ["Ge", 0.6285, 0.8778, 0.0438], ["Ge", 0.891, 0.6309, 0.0439], ["Ge", 0.0367, 0.2255, 0.999], ["Ge", 0.2382, 0.0157, 0.9982], ["Ge", 0.0376, 0.7264, 0.992], ["Ge", 0.2361, 0.5166, 0.9917], ["Ge", 0.5455, 0.2007, 0.0014], ["Ge", 0.7183, 0.0356, 0.9997], ["Ge", 0.5193, 0.7339, 0.9979], ["Ge", 0.7409, 0.5128, 0.0071], ["Sc", 0.107, 0.7299, 0.9011], ["O", 0.4103, 0.8685, 0.6064], ["N", 0.8762, 0.4177, 0.7337], ["O", 0.4695, 0.7575, 0.8616], ["O", 0.6112, 0.1517, 0.7758], ["Zr", 0.8462, 0.1416, 0.8454], ["N", 0.0314, 0.0896, 0.505], ["O", 0.7168, 0.2092, 0.6195], ["N", 0.746, 0.0012, 0.9442], ["O", 0.4863, 0.5451, 0.6618], ["Zr", 0.9831, 0.0529, 0.7431], ["Sc", 0.1525, 0.8353, 0.7357], ["Sc", 0.67, 0.3688, 0.8456], ["O", 0.3272, 0.2138, 0.7112], ["O", 0.1568, 0.8153, 0.6606], ["N", 0.0296, 0.4782, 0.5395], ["O", 0.5532, 0.327, 0.5678], ["O", 0.369, 0.1754, 0.7939], ["Sc", 0.2783, 0.0684, 0.7493], ["N", 0.7318, 0.1879, 0.5033], ["Sc", 0.5061, 0.0939, 0.8274], ["N", 0.9232, 0.9013, 0.7099], ["O", 0.7356, 0.8046, 0.7909], ["O", 0.3884, 0.3168, 0.6273], ["O", 0.2691, 0.9042, 0.7839], ["O", 0.6788, 0.814, 0.5131], ["O", 0.3948, 0.5068, 0.563], ["Sc", 0.0872, 0.1577, 0.9085], ["O", 0.5255, 0.021, 0.5168], ["O", 0.3902, 0.3796, 0.4803], ["Sc", 0.1646, 0.6422, 0.6776], ["Zr", 0.7483, 0.2747, 0.5602], ["O", 0.1425, 0.0076, 0.709], ["O", 0.7314, 0.7449, 0.8878], ["Zr", 0.0105, 0.9197, 0.6524], ["N", 0.701, 0.0348, 0.8512], ["Zr", 0.9513, 0.4303, 0.7904], ["N", 0.1374, 0.1205, 0.9726], ["O", 0.1209, 0.1091, 0.7857], ["O", 0.286, 0.431, 0.9453], ["N", 0.7765, 0.668, 0.7114], ["Sc", 0.8665, 0.2194, 0.6537], ["O", 0.07, 0.3098, 0.8691], ["N", 0.4807, 0.0987, 0.6405], ["O", 0.2841, 0.7107, 0.7312], ["Sc", 0.7698, 0.8275, 0.6795], ["Sc", 0.2958, 0.1774, 0.6457], ["Zr", 0.2036, 0.0462, 0.5306], ["Sc", 0.7103, 0.004, 0.5098], ["N", 0.122, 0.9656, 0.5805], ["O", 0.6742, 0.9572, 0.7113], ["O", 0.2427, 0.6027, 0.8681], ["Sc", 0.4189, 0.6046, 0.8421], ["O", 0.7846, 0.9829, 0.5649], ["Sc", 0.9858, 0.6766, 0.5927], ["O", 0.8708, 0.1738, 0.7156], ["O", 0.2177, 0.8552, 0.8803], ["Sc", 0.4367, 0.3484, 0.9034], ["N", 0.0394, 0.5627, 0.6406], ["O", 0.2025, 0.1048, 0.8655], ["Sc", 0.6909, 0.637, 0.7691], ["N", 0.2161, 0.25, 0.5097], ["Sc", 0.3398, 0.4877, 0.6298], ["N", 0.4963, 0.6519, 0.7777], ["Sc", 0.7436, 0.8005, 0.5777], ["Zr", 0.6404, 0.1264, 0.911], ["N", 0.9368, 0.2479, 0.5708], ["Sc", 0.8799, 0.3897, 0.9106], ["O", 0.3143, 0.6669, 0.6284], ["O", 0.0036, 0.5395, 0.8862], ["O", 0.5366, 0.2456, 0.861], ["O", 0.2601, 0.4973, 0.688], ["O", 0.6357, 0.8456, 0.6326], ["Sc", 0.911, 0.7604, 0.7623], ["O", 0.2966, 0.3621, 0.8617], ["Sc", 0.8722, 0.5314, 0.5177], ["Sc", 0.6986, 0.9838, 0.7736], ["O", 0.7467, 0.449, 0.5504], ["O", 0.978, 0.7945, 0.8625], ["N", 0.8899, 0.8077, 0.6245], ["Sc", 0.8757, 0.8955, 0.9091], ["Zr", 0.9015, 0.5455, 0.6903], ["O", 0.8613, 0.0457, 0.7888], ["Sc", 0.753, 0.287, 0.7503], ["O", 0.0359, 0.6664, 0.7234], ["N", 0.7684, 0.2517, 0.8932], ["Zr", 0.5716, 0.5115, 0.553], ["N", 0.847, 0.9249, 0.4715], ["Sc", 0.0487, 0.3925, 0.617], ["O", 0.1218, 0.363, 0.7759], ["Sc", 0.1997, 0.2446, 0.8243], ["Zr", 0.0286, 0.2949, 0.5182], ["Zr", 0.1719, 0.4606, 0.8933], ["O", 0.8556, 0.6792, 0.549], ["O", 0.9907, 0.2956, 0.9499], ["N", 0.9823, 0.8042, 0.947], ["N", 0.8339, 0.3045, 0.8104], ["Zr", 0.6457, 0.5984, 0.9152], ["O", 0.7639, 0.5064, 0.8742], ["Zr", 0.4234, 0.8204, 0.76], ["Sc", 0.8762, 0.647, 0.8582], ["O", 0.4052, 0.9717, 0.7215], ["Sc", 0.6154, 0.8611, 0.8529], ["O", 0.9718, 0.0441, 0.8801], ["O", 0.1455, 0.7055, 0.5685], ["O", 0.7747, 0.4841, 0.9525], ["O", 0.4933, 0.7724, 0.6965], ["Sc", 0.5294, 0.9568, 0.6771], ["N", 0.141, 0.6214, 0.9637], ["O", 0.5701, 0.5512, 0.4918], ["O", 0.4991, 0.7483, 0.9424], ["N", 0.3222, 0.1329, 0.5737], ["O", 0.6141, 0.3921, 0.7824], ["O", 0.5319, 0.927, 0.7977], ["Sc", 0.1332, 0.9526, 0.8354], ["O", 0.9545, 0.0787, 0.6338], ["O", 0.6085, 0.6539, 0.5874], ["N", 0.3119, 0.9066, 0.4923], ["Sc", 0.4101, 0.5736, 0.7239], ["N", 0.5175, 0.2347, 0.9467], ["O", 0.4969, 0.9906, 0.8843], ["O", 0.5983, 0.2888, 0.7035], ["N", 0.874, 0.6013, 0.7968], ["Sc", 0.4639, 0.0237, 0.5823], ["Sc", 0.9509, 0.0536, 0.5685], ["O", 0.1443, 0.2879, 0.6608], ["O", 0.0406, 0.8767, 0.7826], ["O", 0.8877, 0.3912, 0.6468], ["Sc", 0.2378, 0.8223, 0.6023], ["Sc", 0.2137, 0.3522, 0.7199], ["O", 0.2145, 0.4006, 0.5831], ["Zr", 0.4869, 0.2845, 0.7542], ["O", 0.3729, 0.4194, 0.7528], ["O", 0.3251, 0.936, 0.9626], ["Sc", 0.3837, 0.8691, 0.9085], ["Zr", 0.352, 0.308, 0.556], ["O", 0.6288, 0.6156, 0.9857], ["N", 0.8968, 0.3674, 0.4731], ["Sc", 0.5568, 0.2567, 0.6419], ["Sc", 0.1977, 0.5588, 0.5414], ["O", 0.2192, 0.6445, 0.4875], ["Zr", 0.4957, 0.7147, 0.6355], ["N", 0.5275, 0.5, 0.883]]}, "structure_after_r2scan": {"lattice_angstrom": [[11.361, 0.0, 0.0], [0.0, 11.361, 0.0], [0.0, 0.0, 31.223]], "sites_fractional": [["Ge", 0.9757, 0.0091, 0.4583], ["Ge", 0.2766, 0.2762, 0.4533], ["Ge", 0.993, 0.4684, 0.4515], ["Ge", 0.2631, 0.7798, 0.458], ["Ge", 0.4533, 0.9758, 0.4683], ["Ge", 0.7731, 0.2574, 0.4559], ["Ge", 0.4803, 0.4872, 0.4488], ["Ge", 0.763, 0.7904, 0.4629], ["Ge", 0.1357, 0.3762, 0.405], ["Ge", 0.3821, 0.124, 0.4128], ["Ge", 0.1151, 0.8829, 0.4138], ["Ge", 0.3747, 0.6419, 0.4088], ["Ge", 0.6282, 0.3695, 0.4104], ["Ge", 0.8739, 0.1295, 0.4049], ["Ge", 0.6111, 0.876, 0.4143], ["Ge", 0.8717, 0.6273, 0.4157], ["Ge", 0.0032, 0.2514, 0.3625], ["Ge", 0.2484, 0.0012, 0.367], ["Ge", 0.9981, 0.7516, 0.3674], ["Ge", 0.2554, 0.5103, 0.3634], ["Ge", 0.5029, 0.2472, 0.3648], ["Ge", 0.7427, 0.9984, 0.3657], ["Ge", 0.5039, 0.7527, 0.3631], ["Ge", 0.7492, 0.5024, 0.3664], ["Ge", 0.125, 0.125, 0.3184], ["Ge", 0.375, 0.375, 0.3184], ["Ge", 0.125, 0.625, 0.3184], ["Ge", 0.375, 0.875, 0.3184], ["Ge", 0.625, 0.125, 0.3184], ["Ge", 0.875, 0.375, 0.3184], ["Ge", 0.625, 0.625, 0.3184], ["Ge", 0.875, 0.875, 0.3184], ["Ge", 0.0, 0.0, 0.2729], ["Ge", 0.25, 0.25, 0.2729], ["Ge", 0.0, 0.5, 0.2729], ["Ge", 0.25, 0.75, 0.2729], ["Ge", 0.5, 0.0, 0.2729], ["Ge", 0.75, 0.25, 0.2729], ["Ge", 0.5, 0.5, 0.2729], ["Ge", 0.75, 0.75, 0.2729], ["Ge", 0.125, 0.375, 0.2274], ["Ge", 0.375, 0.125, 0.2274], ["Ge", 0.125, 0.875, 0.2274], ["Ge", 0.375, 0.625, 0.2274], ["Ge", 0.625, 0.375, 0.2274], ["Ge", 0.875, 0.125, 0.2274], ["Ge", 0.625, 0.875, 0.2274], ["Ge", 0.875, 0.625, 0.2274], ["Ge", 0.0, 0.25, 0.1819], ["Ge", 0.25, 0.0, 0.1819], ["Ge", 0.0, 0.75, 0.1819], ["Ge", 0.25, 0.5, 0.1819], ["Ge", 0.5, 0.25, 0.1819], ["Ge", 0.75, 0.0, 0.1819], ["Ge", 0.5, 0.75, 0.1819], ["Ge", 0.75, 0.5, 0.1819], ["Ge", 0.125, 0.125, 0.1364], ["Ge", 0.375, 0.375, 0.1364], ["Ge", 0.125, 0.625, 0.1364], ["Ge", 0.375, 0.875, 0.1364], ["Ge", 0.625, 0.125, 0.1364], ["Ge", 0.875, 0.375, 0.1364], ["Ge", 0.625, 0.625, 0.1364], ["Ge", 0.875, 0.875, 0.1364], ["Ge", 0.999, 0.9964, 0.0895], ["Ge", 0.2537, 0.2506, 0.0904], ["Ge", 0.0012, 0.4972, 0.0905], ["Ge", 0.2519, 0.7482, 0.0899], ["Ge", 0.4977, 0.9962, 0.0915], ["Ge", 0.7557, 0.2479, 0.0915], ["Ge", 0.4984, 0.4974, 0.0899], ["Ge", 0.7528, 0.7506, 0.0899], ["Ge", 0.1289, 0.3748, 0.0441], ["Ge", 0.3742, 0.1198, 0.0456], ["Ge", 0.1251, 0.8698, 0.0445], ["Ge", 0.3701, 0.6178, 0.0423], ["Ge", 0.6201, 0.361, 0.0469], ["Ge", 0.8744, 0.1226, 0.0429], ["Ge", 0.6256, 0.8773, 0.0447], ["Ge", 0.8852, 0.6289, 0.0444], ["Ge", 0.0306, 0.2245, 0.9997], ["Ge", 0.2306, 0.0143, 0.9993], ["Ge", 0.0299, 0.7262, 0.9941], ["Ge", 0.2263, 0.514, 0.9932], ["Ge", 0.5396, 0.1976, 0.0027], ["Ge", 0.7111, 0.0347, 0.0005], ["Ge", 0.5138, 0.7321, 0.0006], ["Ge", 0.7328, 0.5109, 0.0089], ["Sc", 0.0957, 0.7209, 0.9027], ["O", 0.3969, 0.8648, 0.6059], ["N", 0.862, 0.4136, 0.7368], ["O", 0.4612, 0.7467, 0.865], ["O", 0.5945, 0.1447, 0.777], ["Zr", 0.8302, 0.135, 0.8479], ["N", 0.0245, 0.0969, 0.5051], ["O", 0.6997, 0.2096, 0.6162], ["N", 0.7342, 0.9963, 0.9451], ["O", 0.4758, 0.5405, 0.6627], ["Zr", 0.9671, 0.0468, 0.7466], ["Sc", 0.1355, 0.8249, 0.7387], ["Sc", 0.6542, 0.3621, 0.8474], ["O", 0.3149, 0.2046, 0.7114], ["O", 0.1253, 0.7989, 0.654], ["N", 0.0375, 0.4923, 0.5087], ["O", 0.5317, 0.3256, 0.5659], ["O", 0.3531, 0.1681, 0.7944], ["Sc", 0.2629, 0.0606, 0.7498], ["N", 0.7253, 0.1799, 0.5037], ["Sc", 0.4885, 0.0876, 0.8293], ["N", 0.9067, 0.8961, 0.7123], ["O", 0.7193, 0.7977, 0.7932], ["O", 0.3648, 0.3137, 0.6254], ["O", 0.2534, 0.8958, 0.785], ["O", 0.6843, 0.8017, 0.5129], ["O", 0.3671, 0.4965, 0.5636], ["Sc", 0.0728, 0.1486, 0.909], ["O", 0.5248, 0.0151, 0.5178], ["O", 0.3808, 0.3849, 0.4765], ["Sc", 0.1503, 0.634, 0.6789], ["Zr", 0.7449, 0.2753, 0.5586], ["O", 0.127, 0.9926, 0.7088], ["O", 0.7214, 0.7415, 0.8902], ["Zr", 0.9939, 0.9218, 0.6563], ["N", 0.6839, 0.0287, 0.8521], ["Zr", 0.9386, 0.4239, 0.793], ["N", 0.1288, 0.1174, 0.9736], ["O", 0.1077, 0.1035, 0.785], ["O", 0.2709, 0.4248, 0.9472], ["N", 0.7627, 0.6616, 0.7142], ["Sc", 0.8406, 0.2076, 0.6563], ["O", 0.0552, 0.2982, 0.8691], ["N", 0.4673, 0.0969, 0.6403], ["O", 0.2698, 0.7055, 0.7305], ["Sc", 0.754, 0.8225, 0.6824], ["Sc", 0.2829, 0.1698, 0.6463], ["Zr", 0.1991, 0.0404, 0.5279], ["Sc", 0.7079, 0.996, 0.5106], ["N", 0.1107, 0.9582, 0.5767], ["O", 0.6592, 0.9539, 0.7127], ["O", 0.2275, 0.5916, 0.8703], ["Sc", 0.4024, 0.5975, 0.8448], ["O", 0.781, 0.9759, 0.5655], ["Sc", 0.9817, 0.6866, 0.6003], ["O", 0.8564, 0.1665, 0.7177], ["O", 0.2082, 0.8439, 0.8816], ["Sc", 0.4222, 0.3402, 0.9053], ["N", 0.0242, 0.5518, 0.6414], ["O", 0.1861, 0.093, 0.8657], ["Sc", 0.6762, 0.6273, 0.7714], ["N", 0.222, 0.2324, 0.505], ["Sc", 0.3348, 0.4886, 0.6323], ["N", 0.4802, 0.6461, 0.7788], ["Sc", 0.7356, 0.7959, 0.5805], ["Zr", 0.6243, 0.1177, 0.9122], ["N", 0.9309, 0.2582, 0.5708], ["Sc", 0.8639, 0.3835, 0.9123], ["O", 0.3036, 0.6648, 0.63], ["O", 0.989, 0.5286, 0.8883], ["O", 0.5211, 0.239, 0.8625], ["O", 0.2472, 0.4899, 0.6881], ["O", 0.6227, 0.8428, 0.6328], ["Sc", 0.8934, 0.7532, 0.7657], ["O", 0.2807, 0.3502, 0.8643], ["Sc", 0.8554, 0.5356, 0.5179], ["Sc", 0.6817, 0.9791, 0.7754], ["O", 0.728, 0.4489, 0.5479], ["O", 0.9685, 0.7854, 0.864], ["N", 0.8717, 0.81, 0.628], ["Sc", 0.8629, 0.8876, 0.9109], ["Zr", 0.8872, 0.5386, 0.693], ["O", 0.8449, 0.0395, 0.7908], ["Sc", 0.7396, 0.2833, 0.7524], ["O", 0.0215, 0.6591, 0.7248], ["N", 0.7531, 0.2457, 0.895], ["Zr", 0.5507, 0.5066, 0.5523], ["N", 0.8512, 0.9197, 0.4738], ["Sc", 0.0347, 0.374, 0.6225], ["O", 0.1102, 0.3564, 0.7774], ["Sc", 0.1859, 0.2357, 0.8251], ["Zr", 0.0387, 0.2943, 0.521], ["Zr", 0.1564, 0.4483, 0.8952], ["O", 0.8539, 0.6647, 0.5572], ["O", 0.9844, 0.2939, 0.9503], ["N", 0.9739, 0.8014, 0.9485], ["N", 0.8194, 0.2986, 0.8122], ["Zr", 0.6296, 0.5951, 0.917], ["O", 0.7463, 0.5011, 0.8759], ["Zr", 0.4098, 0.8149, 0.7608], ["Sc", 0.8627, 0.6391, 0.8613], ["O", 0.391, 0.9665, 0.7223], ["Sc", 0.6036, 0.853, 0.8539], ["O", 0.9546, 0.0361, 0.8825], ["O", 0.1345, 0.6932, 0.568], ["O", 0.7617, 0.4795, 0.9541], ["O", 0.4825, 0.7697, 0.6973], ["Sc", 0.5155, 0.9555, 0.6784], ["N", 0.1311, 0.6199, 0.9667], ["O", 0.5552, 0.5539, 0.492], ["O", 0.4907, 0.7451, 0.9452], ["N", 0.3088, 0.1243, 0.5739], ["O", 0.5997, 0.3843, 0.7831], ["O", 0.5153, 0.92, 0.7993], ["Sc", 0.1222, 0.9393, 0.8372], ["O", 0.9421, 0.0794, 0.6331], ["O", 0.5898, 0.6462, 0.5876], ["N", 0.3136, 0.9118, 0.4895], ["Sc", 0.3961, 0.5675, 0.726], ["N", 0.5045, 0.2271, 0.9482], ["O", 0.4821, 0.9841, 0.8859], ["O", 0.5841, 0.2806, 0.7023], ["N", 0.86, 0.5954, 0.7996], ["Sc", 0.453, 0.0187, 0.5825], ["Sc", 0.9466, 0.0502, 0.5683], ["O", 0.135, 0.2782, 0.6624], ["O", 0.0245, 0.8707, 0.7845], ["O", 0.8744, 0.3767, 0.6513], ["Sc", 0.2242, 0.8151, 0.6006], ["Sc", 0.204, 0.3455, 0.7221], ["O", 0.1657, 0.3785, 0.5707], ["Zr", 0.4744, 0.2743, 0.754], ["O", 0.3595, 0.4105, 0.7529], ["O", 0.3139, 0.931, 0.9638], ["Sc", 0.3732, 0.8614, 0.9104], ["Zr", 0.3352, 0.3, 0.5553], ["O", 0.6212, 0.6138, 0.988], ["N", 0.8883, 0.3585, 0.4762], ["Sc", 0.5405, 0.2565, 0.6404], ["Sc", 0.1952, 0.5587, 0.5368], ["O", 0.2418, 0.6552, 0.4892], ["Zr", 0.4833, 0.7149, 0.6365], ["N", 0.5107, 0.4938, 0.8856]]}, "definitions": "The barrier for holes is the channel's valence edge less the insulator's, and that for electrons is the insulator's conduction edge less the channel's. By our own rule, the glass's valence edge passes over one filled level for every 20 anions, which in oxides usually puts it 0.2 to 0.7 eV under the highest, and with nitrogen can put it further. Its conduction edge passes over up to as many empty levels that are spread over fewer than ten atoms.", "run_times": ["r²SCAN and HSE06 on the channel's crystal in our DFT code (8 atoms): 44 s on 16 vCPUs (Intel Xeon).", "melt, quench and vibrations of the glass with PET-MAD, 6 runs (107 atoms): 823 to 3,523 s each on 4 vCPUs (AMD EPYC, Intel Xeon).", "r²SCAN relaxation of the glass in our DFT code, 6 runs (107 atoms): 228 to 383 s each on 16 vCPUs (AMD EPYC, Intel Xeon).", "levels of the glass in our DFT code, once with HSE06 and twice with dielectric-dependent PBE0, 6 runs (107 atoms): 353 to 442 s each on 16 vCPUs (AMD EPYC, Intel Xeon).", "melt and quench of the insulator on the channel with PET-MAD, 10 runs (231 atoms): 633 to 2,137 s each on 16 vCPUs (AMD EPYC, Intel Xeon).", "r²SCAN relaxation of the stack in our DFT code, 10 runs (231 atoms): 334 to 1,111 s each on 16 vCPUs (AMD EPYC, Intel Xeon)."]}